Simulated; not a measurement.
{"material": "Pm-3m LuMg(100) on Pm-3m LaMg(100)", "family": "joints between two conductors", "design": {"substrate": "LaMg", "film": "LuMg", "fit": 1}, "method": "One abrupt interface between two stoichiometric slabs in vacuum, at 0 K, with the film strained to the substrate. Indices are on the axes of each space group's standard setting. Each crystal was relaxed beforehand in r²SCAN+rVV10 in VASP. The learned potential PET-MAD ranked its faces and endings, and with D3 chose the arrangement, and but for magnetic metals and some other magnets set the film's thinning and inner displacements and each slab's far face, which DFT holds as they are. r²SCAN+rVV10 in our DFT code (PAW, 480 eV, dipole correction) relaxed up to 6 Å on each side of the interface, and the same atoms of each slab alone, for up to three pairs of endings. The values are those of the pair with the highest work of separation less the cost of its two cuts, which is the potential's less what the bare slabs gain in DFT.", "check_against_measurements": {"summary": "The works were compared with published values for 30 pairs. The 6 pairs of solid elements, whose values rest on estimated surface energies, were 0.27 J/m² off (root mean square), but the 24 of a metal on a carbide, nitride or boride, mostly measured as liquid drops and then raised by 28% (the median by which the solid metals' calculated surface energies exceed their liquids' measured surface tensions), were 1.3 J/m² too high on average, and their differences hardly beat predicting none (1.15 against 1.26 J/m²). The work functions of 41 faces, nearly all of elements, were 0.31 eV off, and 0.11 eV too low on average. Works between other compounds, and the distance, are unchecked. About a fifth of the library was added after this comparison: most of its magnets, ordered alloys and semimetals, every crystal of over 24 atoms, and those with Pr, Nd or a noble gas.", "properties": {"work of separation": {"bar": "missed, with an error in a change of 1.18 J/m², against a bar of 0.45 and 1.44 for predicting no change", "least_change_taken_as_resolved": "1.45 J/m²"}, "contact potential": {"bar": "missed, with an error in a change of 0.41 eV, against a bar of 0.30 and 0.82 for predicting no change", "least_change_taken_as_resolved": "0.45 eV"}}}, "known_limit": "Where our DFT code holds a lanthanide's 4f shell in the core, it uses pslibrary's PAW files with an added f projector. That projector was set by agreement with VASP, so a repeat in VASP isn't wholly independent.", "warnings": ["The 4f electrons of Lu are held in the core, as for a trivalent atom, by pslibrary's PAW files with an added f projector that was set by agreement with VASP.", "Nothing tests how far the two crystals would react in time, or whether this interface could be grown. Other faces, endings or oxygen contents can give very different values."], "caution": "Some of these results are doubtful; see the notes after them.", "substrate": {"formula": "LaMg", "space_group": "Pm-3m", "lattice_lengths_A": [3.963, 3.963, 3.963], "face": "(100)", "cells_in_the_ending": 1, "outer_planes_before_relaxing": "Mg, La at 2.0 Å", "on_the_relaxed_bare_face": "each element's outermost atom lies at a depth of 0.0 Å for Mg and 2.1 Å for La", "bare_work_function_eV": 3.5}, "film": {"formula": "LuMg", "space_group": "Pm-3m", "lattice_lengths_A": [3.71, 3.71, 3.71], "face": "(100)", "cells_in_the_ending": 1, "outer_planes_before_relaxing": "Lu, Mg at 1.9 Å", "on_the_relaxed_bare_face": "each element's outermost atom lies at a depth of 0.0 Å for Lu and 1.8 Å for Mg", "note": "The lattice lengths are the unstrained crystal's, and the bare levels the strained film's.", "bare_work_function_eV": 3.23}, "fit": "9 cells of LuMg(100) on 8 of LaMg(100), with [001] along [011], in 125.7 Å² and 120 atoms; the film is strained by +0.7% and +0.7% in the plane and −0.6% along its normal", "values": {"work_of_separation_J_per_m2": 1.74, "shortest_distance_across_A": 3.06, "contact_potential_eV": -0.27}, "standard_errors": {}, "definitions": {"work_of_separation_J_per_m2": "The energy to part the interface into two relaxed slabs, with the film still strained.", "shortest_distance_across_A": "The shortest distance between an atom of the substrate and one of the film.", "contact_potential_eV": "The film's work function less the substrate's, on the bare faces that join."}, "search": ["the learned potential PET-MAD, with D3's dispersion, relaxed 32 placings of 4 pairs of endings, and has a work of separation of 1.92 J/m² for this one", "LaMg ends, before relaxing and in one cell of its face, in Mg, La at 2.0 Å", "LuMg ends, before relaxing and in one cell of its face, in Lu, Mg at 1.9 Å"], "other_endings": ["in the same DFT with LaMg ending in La, Mg at 2.0 Å, which ranks 0.16 J/m² behind: contact potential +0.72 eV and work of separation 1.59 J/m², with a bare work function of 2.50 eV for LaMg and Lu–La nearest across (its joined cell's furthest atom, of La, moved 0.64 Å; less sure, for a slab that may have changed form)", "in the same DFT with LaMg ending in La, Mg at 2.0 Å and LuMg ending in Mg, Lu at 1.9 Å, which ranks 0.42 J/m² behind: contact potential +1.05 eV and work of separation 1.33 J/m², with a bare work function of 2.50 eV for LaMg, a bare work function of 3.56 eV for LuMg and Mg–La nearest across (its joined cell's furthest atom, of Mg, moved 1.05 Å)"], "bonding": "shortest distance across 3.06 Å (Lu–Mg, the film's atom first); contacts within 1.17 times their covalent radii and 0.7 Å of both atoms' shortest: Lu–Mg 23.1 per nm² at 3.06–3.40 Å, Mg–Mg 0.8 per nm² at 3.26 Å", "structure": {"cell_A": [[7.927, 7.927, 0.0], [-7.927, 7.927, 0.0], [0.0, 0.0, 38.4]], "symbols": "La Mg La Mg La Mg La Mg La Mg La Mg La Mg La Mg La Mg La Mg La Mg La Mg La Mg La Mg La Mg La Mg La Mg La Mg La Mg La Mg La Mg La Mg La Mg La Mg Mg Lu Mg Lu Mg Lu Mg Lu Mg Lu Mg Lu Mg Lu Mg Lu Mg Lu Mg Lu Mg Lu Mg Lu Mg Lu Mg Lu Mg Lu Mg Lu Mg Lu Mg Lu Mg Lu Mg Lu Mg Lu Mg Lu Mg Lu Mg Lu Mg Lu Mg Lu Mg Lu Mg Lu Mg Lu Mg Lu Mg Lu Mg Lu Mg Lu Mg Lu Mg Lu Mg Lu", "substrate_atoms": 48, "positions_from_the_learned_potential_A": [[3.96, 11.89, 7.01], [-1.98, 5.94, 8.85], [3.96, 11.89, 10.82], [-2.24, 5.97, 12.73], [-4.03, 4.38, 15.63], [-1.55, 7.04, 16.86], [-3.97, 7.93, 7.01], [-1.98, 9.91, 8.85], [-3.97, 7.93, 10.82], [-2.04, 9.93, 12.81], [-4.11, 7.77, 14.76], [-1.69, 9.93, 15.7], [7.92, 7.93, 7.01], [1.98, 1.98, 8.85], [7.92, 7.93, 10.82], [-5.86, 9.9, 12.76], [7.71, 7.8, 14.33], [-4.31, 9.92, 17.17], [-0.0, 3.96, 7.01], [1.98, 5.94, 8.85], [-0.0, 3.96, 10.82], [2.22, 5.92, 12.62], [-0.2, 4.06, 14.28], [1.22, 4.83, 16.95], [-0.0, 7.93, 7.01], [1.98, 9.91, 8.85], [-0.0, 7.93, 10.82], [2.23, 9.93, 13.05], [0.26, 7.61, 14.38], [1.26, 9.9, 16.56], [-0.0, 11.89, 7.01], [1.98, 13.87, 8.85], [-0.0, 11.89, 10.82], [-5.71, 5.98, 12.61], [0.3, 12.29, 14.46], [-6.68, 7.14, 16.98], [3.96, 3.96, 7.01], [5.94, 5.94, 8.85], [3.96, 3.96, 10.82], [5.69, 5.91, 12.74], [3.8, 4.14, 14.77], [-1.59, 12.81, 16.87], [3.96, 7.93, 7.01], [5.94, 9.91, 8.85], [3.96, 7.93, 10.82], [5.53, 9.9, 13.06], [3.88, 7.54, 15.63], [-1.56, 2.01, 16.57], [-1.51, 7.28, 31.39], [-4.15, 7.28, 29.51], [-1.5, 7.28, 27.68], [-4.15, 7.28, 25.87], [-1.51, 7.28, 24.03], [-4.14, 7.28, 22.2], [-1.44, 7.23, 20.37], [-4.1, 7.1, 18.64], [1.14, 9.93, 31.39], [-1.5, 9.93, 29.51], [1.14, 9.93, 27.68], [-1.51, 9.93, 25.87], [1.14, 9.93, 24.03], [-1.52, 9.93, 22.2], [1.18, 9.94, 20.47], [-1.44, 9.93, 18.7], [-4.15, 4.64, 31.39], [1.14, 12.57, 29.51], [-4.15, 4.64, 27.68], [1.14, 12.57, 25.87], [-4.15, 4.64, 24.03], [1.14, 12.57, 22.23], [-4.16, 4.57, 20.46], [1.24, 12.44, 18.54], [1.14, 4.64, 31.39], [-1.5, 4.64, 29.51], [1.14, 4.64, 27.68], [-1.51, 4.64, 25.87], [1.14, 4.64, 24.03], [-1.51, 4.64, 22.23], [1.11, 4.7, 20.36], [-1.6, 4.51, 18.6], [3.78, 7.28, 31.39], [1.14, 7.28, 29.51], [3.78, 7.28, 27.68], [1.14, 7.28, 25.87], [3.78, 7.28, 24.03], [1.14, 7.29, 22.23], [3.79, 7.35, 20.46], [1.24, 7.42, 18.56], [-1.51, 2.0, 31.39], [3.78, 9.93, 29.51], [-1.5, 2.0, 27.68], [3.78, 9.93, 25.87], [-1.51, 2.0, 24.03], [3.77, 9.93, 22.26], [-1.56, 2.0, 20.5], [3.79, 9.93, 18.55], [-4.15, 9.93, 31.39], [1.14, 2.0, 29.51], [-4.15, 9.93, 27.68], [1.14, 2.0, 25.87], [-4.15, 9.93, 24.03], [1.13, 2.0, 22.2], [-4.19, 9.92, 20.34], [0.96, 2.02, 18.63], [-1.51, 12.57, 31.39], [3.78, 4.64, 29.51], [-1.5, 12.57, 27.68], [3.78, 4.64, 25.87], [-1.51, 12.57, 24.03], [3.78, 4.65, 22.2], [-1.46, 12.63, 20.36], [3.8, 4.82, 18.63], [-6.79, 7.28, 31.39], [6.42, 7.28, 29.51], [-6.79, 7.28, 27.68], [6.42, 7.28, 25.87], [-6.79, 7.28, 24.03], [6.43, 7.29, 22.23], [-6.8, 7.23, 20.35], [6.35, 7.42, 18.58]], "relaxed_positions_A": [[3.96, 11.89, 7.01], [-1.98, 5.94, 8.85], [3.96, 11.89, 10.82], [-2.13, 5.95, 12.79], [-4.08, 4.38, 15.63], [-1.64, 7.07, 17.03], [-3.97, 7.93, 7.01], [-1.98, 9.91, 8.85], [-3.97, 7.93, 10.82], [-1.96, 9.91, 12.85], [-4.09, 7.83, 14.7], [-1.68, 9.92, 15.78], [7.92, 7.93, 7.01], [1.98, 1.98, 8.85], [7.92, 7.93, 10.82], [-5.89, 9.91, 12.69], [7.79, 7.93, 14.48], [-4.37, 9.92, 17.24], [-0.0, 3.96, 7.01], [1.98, 5.94, 8.85], [-0.0, 3.96, 10.82], [2.13, 5.92, 12.65], [-0.13, 3.96, 14.48], [1.28, 4.82, 17.13], [-0.0, 7.93, 7.01], [1.98, 9.91, 8.85], [-0.0, 7.93, 10.82], [2.17, 9.91, 13.05], [0.3, 7.57, 14.62], [1.24, 9.92, 16.77], [-0.0, 11.89, 7.01], [1.98, 13.87, 8.85], [-0.0, 11.89, 10.82], [-5.8, 5.98, 12.65], [0.31, 12.26, 14.62], [-6.65, 7.1, 17.14], [3.96, 3.96, 7.01], [5.94, 5.94, 8.85], [3.96, 3.96, 10.82], [5.8, 5.94, 12.79], [3.84, 4.06, 14.69], [-1.65, 12.77, 17.02], [3.96, 7.93, 7.01], [5.94, 9.91, 8.85], [3.96, 7.93, 10.82], [5.56, 9.91, 13.08], [3.85, 7.52, 15.62], [-1.67, 1.99, 16.76], [-1.54, 7.28, 31.63], [-4.18, 7.28, 29.75], [-1.54, 7.28, 27.91], [-4.18, 7.28, 26.11], [-1.54, 7.28, 24.26], [-4.17, 7.29, 22.43], [-1.49, 7.22, 20.56], [-4.13, 7.13, 18.88], [1.1, 9.92, 31.63], [-1.54, 9.92, 29.75], [1.1, 9.92, 27.91], [-1.54, 9.92, 26.11], [1.1, 9.92, 24.26], [-1.57, 9.92, 22.39], [1.14, 9.92, 20.68], [-1.46, 9.92, 18.84], [-4.18, 4.64, 31.63], [1.1, 12.56, 29.75], [-4.18, 4.64, 27.91], [1.1, 12.56, 26.11], [-4.18, 4.64, 24.26], [1.11, 12.57, 22.45], [-4.18, 4.58, 20.7], [1.18, 12.42, 18.76], [1.1, 4.64, 31.63], [-1.54, 4.64, 29.75], [1.1, 4.64, 27.91], [-1.54, 4.64, 26.11], [1.1, 4.64, 24.26], [-1.53, 4.64, 22.44], [1.09, 4.68, 20.53], [-1.61, 4.51, 18.76], [3.74, 7.28, 31.63], [1.1, 7.28, 29.75], [3.75, 7.28, 27.91], [1.1, 7.28, 26.11], [3.74, 7.28, 24.26], [1.1, 7.27, 22.46], [3.74, 7.34, 20.7], [1.18, 7.42, 18.77], [-1.54, 1.99, 31.63], [3.75, 9.92, 29.75], [-1.54, 1.99, 27.91], [3.74, 9.92, 26.11], [-1.54, 1.99, 24.26], [3.74, 9.92, 22.49], [-1.6, 1.99, 20.68], [3.74, 9.92, 18.77], [-4.18, 9.92, 31.63], [1.1, 1.99, 29.75], [-4.18, 9.92, 27.91], [1.1, 1.99, 26.11], [-4.18, 9.92, 24.26], [1.1, 1.99, 22.4], [-4.25, 9.92, 20.5], [0.89, 2.0, 18.76], [-1.54, 12.56, 31.63], [3.75, 4.64, 29.75], [-1.54, 12.56, 27.91], [3.74, 4.64, 26.11], [-1.54, 12.56, 24.26], [3.75, 4.63, 22.43], [-1.48, 12.62, 20.57], [3.8, 4.79, 18.88], [-6.82, 7.28, 31.63], [6.39, 7.28, 29.75], [-6.82, 7.28, 27.91], [6.39, 7.28, 26.11], [-6.82, 7.28, 24.26], [6.39, 7.27, 22.44], [-6.84, 7.23, 20.53], [6.32, 7.4, 18.77]], "largest_force_eV_per_A": 0.022}, "notes_on_the_results": {"warnings": ["The joined cell has rearranged, moving an atom of Mg in LaMg by 1.7 Å, and another search could end elsewhere.", "The crystals have begun to react or mix, and the values include that. These atoms have lost at least half of their shortest bonds to their own crystal, and are bonded to the other: 1 Mg of LaMg (from La to Lu).", "In the joined cell, through much of the slab of LaMg, some distances between neighbours have changed by about 0.4 Å beyond any strain, so it may no longer have the structure that is named."]}, "run_times": ["structure search with the learned potential PET-MAD and D3 (120 atoms): 160 s on 16 vCPUs (AMD EPYC).", "r²SCAN+rVV10 relaxation of a slab in our DFT code, 7 runs (48 to 120 atoms): 107 to 3,161 s each on 16 vCPUs (AMD EPYC, Intel Xeon).", "r²SCAN+rVV10 single point of a slab in our DFT code, 3 runs (120 atoms): 272 to 436 s each on 60 vCPUs (AMD EPYC, Intel Xeon).", "r²SCAN+rVV10 single point of a slab in our DFT code, 4 runs (48 to 72 atoms): 165 to 401 s each on 16 vCPUs (AMD EPYC).", "r²SCAN+rVV10 single point of a slab in our DFT code, with no result as it stopped with an error, 6 runs: 3 to 4 s each on 16 vCPUs (AMD EPYC)."]}